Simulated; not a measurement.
{"formula": "AuIr5S8", "space_group": "F-43m", "property": "Mössbauer parameters", "of": {"nucleus": "193Ir"}, "method": {"name": "r²SCAN", "program": "dft", "known_error": "These runs use the DFT code's usual PAW data, as the ground state did."}, "notes": ["The hyperfine field rests on the calculated magnetic order, leaves out its orbital and dipolar parts, which can be as large, and isn't given as a value. It has hardly been tested at this nucleus, and may be several times off.", "Spin–orbit coupling is left out, which can move the gradients at and beside Au and Ir. In our tests it moved some heavy elements' by next to nothing, and Bi's in Bi₂Se₃ by over half.", "The gradients are those of the magnetic state, whose order, uneven filling of the orbitals or slight distortion can give a site a gradient or an asymmetry that the structure's symmetry forbids.", "The gradient at Ir depends on how its open d shell is filled, which spin–orbit coupling, left out here, can change. In our tests on four salts of Fe with nearly degenerate d orbitals, the splittings were mostly 1.6 to 3 times too large.", "The remaining notes are on the crystal's structure and ground state.", "The magnetic orders were compared without spin–orbit coupling, which is strong on Ir, and can change which is lowest.", "r²SCAN can give a metal moments that are too large, or that the real one lacks, and can choose the wrong order."], "caution": "The crystal's structure or ground state is in some doubt; see the notes after the results.", "values": {"sites": {"Ir1": {"isomer_shift_mm_per_s": -1.04, "quadrupole_splitting_mm_per_s": 0, "contact_hyperfine_field_T": null}, "Ir2": {"isomer_shift_mm_per_s": -0.42, "quadrupole_splitting_mm_per_s": -1.47, "Vzz_1e21_V_per_m2": -9.55, "asymmetry": 0, "Vzz_axis": "along ⟨111⟩", "contact_hyperfine_field_T": null}}, "mean_isomer_shift_mm_per_s": -0.55}, "structure": {"cell": {"a": 9.966}, "sites": [["Au", "4a", 0, 0, 0], ["Ir", "4c", 0.25, 0.25, 0.25], ["Ir", "16e", 0.6259, 0.6259, 0.6259], ["S", "16e", 0.3852, 0.3852, 0.3852], ["S", "16e", 0.8602, 0.8602, 0.8602]], "relaxed_in": "r²SCAN", "starting_structure": "a guess, made by putting other elements into a known structure and scaling its cell"}, "ground_state": {"method": "r²SCAN", "program": "dft", "energy_above_hull_meV_per_atom": 135, "magnetic_order": "ferromagnetic", "kind_of_order_is_decided_in_this_method": false}, "notes_on_the_results": {"notes": ["The parameters are for atoms at rest. Velocities are for the γ ray of 73 keV. The splitting has the sign of eQVzz, for the ground level's tabulated quadrupole moment Q of +751 mb (Stone, IAEA, INDC(NDS)-0833, 2021). A site's number counts its element's sites in the structure's order.", "At Ir1 the calculation gives a contact hyperfine field of −29.5 T, counted as positive along the crystal's net spin moment.", "At Ir2 the calculation gives a contact hyperfine field of +22.4 T, counted as positive along the crystal's net spin moment.", "By Löwdin's projections in the DFT code, Ir1's d orbitals hold 7.89 electrons; Ir2's d orbitals hold 7.85 electrons, and dxy + dx²−y² − (dxz + dyz)/2 − dz² is −0.03, with z along the axis of Vzz. These counts move charge from anions to cations, so they compare only between sites with like neighbours, and to about 0.03 electron. A positive imbalance makes Vzz more positive, but uneven p orbitals, which aren't counted, often outweigh it.", "The isomer shift is against Ir metal, from the density at the nucleus by a straight line that is fitted to the measured shifts of 7 sites. So few sites make the known error itself unsure, and five of them are complex ions, which we calculated in salts of our own choice.", "The remaining notes are on the crystal's structure and ground state.", "The magnetic order is undecided, since the lowest states are too close to rank with confidence.", "The Ir ions lie on a symmetry axis and, by a rough count from the net moment, may have their d level partly filled. Uniform strains that split it led to no clearly lower state, but no run started from a Jahn–Teller distortion that alternates from ion to ion. So r²SCAN could have missed a gap that needs such a distortion, or an order of the orbitals or charges."]}, "run_times": {"this_property": ["r²SCAN single point with electric field gradients (14 atoms, 9×9×9 k-mesh, spin-polarised): 3.3 min on 4 vCPUs (Intel Xeon).", "r²SCAN single point with electric field gradients on a coarser k-mesh as a check (14 atoms, 7×7×7 k-mesh, spin-polarised): 2.1 min on 4 vCPUs (Intel Xeon).", "r²SCAN single point (14 atoms, 7×7×7 k-mesh, spin-polarised): 80 s on 4 vCPUs (AMD EPYC).", "Together these used 27 vCPU-minutes."]}}